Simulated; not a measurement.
{"formula": "BiPdF6", "space_group": "Fm-3m", "property": "magnetic ground state among collinear orders", "method": {"name": "r²SCAN", "program": "dft", "known_error": "On oxides and halides that come out as metals without a U in our tests, it told rightly whether a magnet has a net moment or is an antiferromagnet in 25 of 44, and gave moments to 32 of 38 that have no magnetic order. Its competing phases and elements may have used any of our builds. Put on one zero, their energies agreed within 0.13 meV per atom in nine of ten, but about one magnetic run in fifty ended in another state."}, "notes": ["The moments are spins alone, and a site's is that within a sphere whose radius is about 0.4 of its atom's shortest bond.", "The values with spin–orbit coupling rest on a further run, with no atom moved and the spins started along c. All the others leave it out.", "The polarisation is averaged over about 0.1 eV.", "Without a U, r²SCAN can turn an insulating oxide or halide with moments into a metal.", "r²SCAN can give a metal moments that are too large, or that the real one lacks, and can choose the wrong order."], "caution": "Some of these results are doubtful; see the notes after them.", "structure": {"cell": {"a": 8.494}, "sites": [["Bi", "4a", 0, 0, 0], ["Pd", "4b", 0.5, 0.5, 0.5], ["F", "24e", 0.2604, 0, 0]], "relaxed_in": "r²SCAN", "starting_structure": "a calculated one from the Alexandria database"}, "values": {"magnetic_order": "ferromagnetic", "kind_of_order_is_decided_in_this_method": true, "net_moment_μB_per_formula_unit": 1.0, "magnetisation_T": 0.076, "site_moments_μB": {"Pd": 0.76}, "spin_polarisation_at_fermi_level_percent": 100, "whole_band_gap_of_the_insulating_spin_eV": 2.17, "with_spin_orbit": {"sizes_of_spin_moments_μB": {"Pd": 0.76}, "net_spin_moment_μB_per_formula_unit": 0.99}, "without_it_on_the_same_k_points": {"sizes_of_spin_moments_μB": {"Pd": 0.76}, "net_spin_moment_μB_per_formula_unit": 1.0}, "list_of_orders": [{"order": "parallel spins", "energy_meV_per_magnetic_atom": 0}, {"order": "spins opposed in all of the Pd–Pd pairs at 6.00 Å", "energy_meV_per_magnetic_atom": 17.9}, {"order": "spins opposed in half of the Pd–Pd pairs at 6.00 Å", "energy_meV_per_magnetic_atom": 41}]}, "ground_state": {"method": "r²SCAN", "program": "dft", "energy_above_hull_meV_per_atom": 95}, "notes_on_the_results": {"notes": ["By their coarse meshes of k-points, the list's energies can be several meV off.", "This is the lowest state found from 12 collinear starts. The list's distances and energies, per Pd, are from rougher runs with fewer k-points, on one structure close to the final one. With the two compared states relaxed and with the full k-points, the best other state (spins opposed in half of the pairs at 6.00 Å) lies 18.1 meV per Pd higher.", "A distortion to a lower symmetry strains the crystal by up to 0.4% and shifts atoms by up to 0.02 Å, which is averaged out in the structure that is given. Before that averaging, Pd has 6 F (2 at 2.01 and 4 at 2.05 Å).", "It is a half-metal, with its gap in the minority spin."]}}